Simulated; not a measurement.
{"formula": "FeGaCm3S7", "space_group": "P6_3", "property": "relaxed structure and formation energy", "method": {"name": "r²SCAN", "program": "dft", "known_error": "On compounds of Pa to Cm in our tests, with or without rVV10, it missed over 50 measured formation enthalpies by 0.07 to 0.08 eV per atom and 147 volumes by 2.2% on average."}, "notes": ["DFT took every step of the relaxation. No distortion of lower symmetry was looked for, except any that an order of spins or orbitals brings, so the crystal may be unstable against one.", "The values with spin–orbit coupling rest on a further run, with no atom moved and the spins started along c. All the others leave it out. With Pa to Cm we haven't tested the coupling's effect on the formation energy against measurement, and it can differ much between functionals and between programs.", "The hull is built from a list of measured and predicted phases of these elements, in the same method. Most of those were relaxed by a learned potential and then loosely by DFT, which in a few left the potential's cell as it was.", "In our tests the cohesive energies of 22 transition metals missed by 0.4 eV per atom on average, and a compound carries its elements' errors in proportion.", "In our tests the cohesive energies of Th to Cm missed by up to 1 eV per atom.", "The density takes Cm's mass number as 247.", "A label such as S1 counts that element's sites, in the structure's order.", "Our list of phases has no other structure of this formula, so none was compared.", "Nearly all the compounds of Cm from which the hull is built are copies of like elements' compounds, so a missing competing phase is likelier than usual.", "Curium has no stable isotope, so this crystal is radioactive.", "Its gap is called direct or indirect in the zone of the magnetic cell, which is twice as large as the crystal's primitive cell and folds its bands.", "r²SCAN can choose the wrong magnetic order, or give one to a crystal that really has none."], "caution": "Some of these results are doubtful; see the notes after them.", "values": {"formation_energy_eV_per_atom": -1.689, "energy_above_hull_meV_per_atom": 2, "cohesive_energy_eV_per_atom": 4.98, "band_gap_eV": 0.7, "gap_is_direct": false, "least_direct_gap_eV": 0.87, "density_g_per_cm3": 7.07, "volume_Å3_per_atom": 21.37, "magnetic_order": "antiferromagnetic", "kind_of_order_is_decided_in_this_method": false, "net_moment_μB_per_formula_unit": 0.0, "formation_energy_with_spin_orbit_eV_per_atom": -1.671, "band_gap_with_spin_orbit_eV": 0.7, "dimensions_of_bonding": 3, "is_polar": true, "nearest_neighbours_Å": {"Ga–S": 2.25, "Fe–S": 2.48, "Cm–S": 2.81}, "neighbours": {"Fe": "6 S (3 at 2.48 and 3 at 2.56 Å) [FeS₆ octahedron, angles 85 to 94°]", "Ga": "4 S (1 at 2.25 and 3 at 2.27 Å) [GaS₄ tetrahedron, angles 104 to 114°]", "Cm": "7 S at 2.81 to 3.05 Å", "S1": "1 Ga at 2.25 Å and 3 Cm at 2.81 Å", "S2": "1 Ga at 2.27 Å and 3 Cm (1 at 2.81, 1 at 2.89 and 1 at 3.05 Å)", "S3": "2 Fe at 2.48 and 2.56 Å and 3 Cm (1 at 2.82, 1 at 2.86 and 1 at 2.89 Å)"}, "shortest_distances_of_other_pairs_Å": {"Fe–Fe": 3.09, "Fe–Cm": 3.4, "Ga–Cm": 3.6}, "lowest_mixture_of_other_formulas": [{"formula": "GaCm3S6", "space_group": "Cmc2_1", "share_of_atoms": 0.833, "formation_energy_eV_per_atom": -1.919, "structure_is_by_analogy": true}, {"formula": "FeS", "space_group": "P4/nmm", "share_of_atoms": 0.167, "formation_energy_eV_per_atom": -0.55, "structure_is_from": "the Materials Project"}], "energy_above_that_mixture_meV_per_atom": 2}, "structure": {"cell": {"a": 9.789, "c": 6.179}, "sites": [["Fe", "2a", 0, 0, 0], ["Ga", "2b", "1/3", "2/3", 0.1027], ["Cm", "6c", 0.1545, 0.3767, 0.6797], ["S", "2b", "1/3", "2/3", 0.4661], ["S", "6c", 0.0905, 0.5685, 0.9513], ["S", "6c", 0.0999, 0.2345, 0.2604]], "relaxed_in": "r²SCAN", "before_relaxation": {"source": "a guess, made by putting other elements into another crystal's structure, with its cell estimated from like compounds, by learned potentials and a fit to DFT's volumes", "space_group": "P6_3", "cell": {"a": 9.693, "c": 6.216}, "sites": [["Fe", "2a", 0, 0, 0], ["Ga", "2b", "1/3", "2/3", 0.1017], ["Cm", "6c", 0.1594, 0.3772, 0.6765], ["S", "2b", "1/3", "2/3", 0.4649], ["S", "6c", 0.0875, 0.5641, 0.9496], ["S", "6c", 0.1034, 0.2357, 0.2641]]}}, "notes_on_the_results": {"notes": ["Through its 6 S, Fe shares faces with 2 Fe and 3 Cm, edges with 3 Cm, and corners with 3 Cm. Through its 4 S, Ga shares edges with 3 Cm, and corners with 6 Cm. Through its 7 S, Cm shares a face with 1 Fe, edges with 1 Fe, 1 Ga and 4 Cm, and corners with 1 Fe, 2 Ga and 6 Cm.", "The formation energy is relative to ferromagnetic bcc Fe, α-Ga, antiferromagnetic distorted double hcp Cm and orthorhombic S₈.", "The relaxed crystal is itself among the listed phases, one built by analogy with a form of Gd₃FeGaS₇.", "The magnetic order is undecided, since the states that were compared may fill their orbitals differently.", "In its magnetic order, a distortion strains the crystal by up to 0.3% and shifts atoms by up to 0.03 Å, which is averaged out in the structure that is given. Before that averaging, Fe has 6 S at 2.47 to 2.57 Å.", "Without a U, the gap in r²SCAN of a compound with moments on an open d shell can be several times too narrow."]}, "run_times": {"relaxation_and_ground_state": ["r²SCAN single point (24 atoms, 36 k-points, spin-polarised): 3.8 min on 4 vCPUs (Intel Xeon).", "r²SCAN single point, 39 runs (spin-polarised): from 46 s (24 atoms, 112 k-points, light settings) to 47 min (48 atoms, 48 k-points) on 16 vCPUs, summing to 5.8 h.", "r²SCAN single point, 3 runs (spin-polarised, light settings): from 9.5 min (24 atoms, 112 k-points) to 21 min (48 atoms, 64 k-points) on 32 vCPUs (Intel Xeon), summing to 44 min.", "r²SCAN relaxation, 6 runs (spin-polarised): from 3.1 min (24 atoms, 96 k-points, 7 steps) to 1.9 h (48 atoms, 20 k-points, 20 steps) on 16 vCPUs, summing to 4.5 h.", "r²SCAN single point with band energies, 3 runs (48 atoms, spin-polarised): from 13 min (12 k-points, bands at 12 k-points) to 68 min (48 k-points, bands at 82 k-points) on 16 vCPUs (Intel Xeon), summing to 2.2 h.", "r²SCAN+SOC single point with band energies (48 atoms, 12 k-points, bands at 12 k-points): 62 min on 16 vCPUs (Intel Xeon).", "Together these used 241 vCPU-hours."]}}